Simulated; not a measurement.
{"formula": "TlCaCuCl4", "space_group": "P2_1/m", "property": "electric field gradients and quadrupole couplings", "method": {"name": "r²SCAN+rVV10", "program": "dft", "known_error": "In our tests on 74 crystals, 83 quadrupole couplings of various elements lay typically 10% from the measured ones, and within 25% four times in five, though small ones can be far off."}, "notes": ["The gradients are for atoms at rest. Vzz is the tensor's principal value of largest size. A coupling is the size of eQVzz/h, for the isotope's tabulated quadrupole moment Q (Stone, IAEA, INDC(NDS)-0833, 2021). A site's number counts its element's sites in the structure's order.", "Spin–orbit coupling is left out, which can move the gradients at and beside Tl. In our tests it moved some heavy elements' by next to nothing, and Bi's in Bi₂Se₃ by over half.", "We haven't compared a gradient at Tl with measurement, so the known error doesn't cover it.", "The remaining notes are on the crystal's structure and ground state.", "r²SCAN binds monovalent Cu in halides too weakly against divalent Cu and the metal, by 0.3 to 0.5 eV for each Cu atom in our tests against measurement. So it makes the real CuCl, CuBr and CuI unstable, and halides with less Cu too stable.", "r²SCAN+rVV10 puts Cu's and Ag's filled d levels too high, so such a compound's gap is typically 1 to 2 eV too narrow, and can close.", "With spin–orbit coupling a gap in r²SCAN+rVV10 is usually too narrow, so it needn't be nearer the real one than the gap without."], "caution": "Some of these results are doubtful; see the notes after them.", "structure": {"cell": {"a": 6.321, "b": 6.761, "c": 8.638, "beta": 111.32}, "sites": [["Tl", "2e", 0.2625, 0.25, 0.4394], ["Ca", "2e", 0.273, 0.25, 0.9433], ["Cu", "2e", 0.709, 0.25, 0.7979], ["Cl", "2e", 0.9162, 0.25, 0.6366], ["Cl", "2e", 0.9498, 0.25, 0.0785], ["Cl", "4f", 0.468, 0.5107, 0.7867]], "relaxed_in": "r²SCAN+rVV10", "starting_structure": "a calculated one from the Alexandria database"}, "values": {"sites": {"Tl": {"Vzz_1e21_V_per_m2": -11.2, "asymmetry": 0.33}, "Ca": {"Vzz_1e21_V_per_m2": 2.05, "asymmetry": 0.98, "isotope": "43Ca", "quadrupole_coupling_size_MHz": 2.03, "highest_NQR_line_MHz": 0.39}, "Cu": {"Vzz_1e21_V_per_m2": 2.73, "asymmetry": 0.42, "Vzz_axis": "towards a neighbouring Cl", "isotope": "63Cu", "quadrupole_coupling_size_MHz": 14.5, "highest_NQR_line_MHz": 7.49}, "Cl1": {"Vzz_1e21_V_per_m2": 7.78, "asymmetry": 0.24, "isotope": "35Cl", "quadrupole_coupling_size_MHz": 15.4, "highest_NQR_line_MHz": 7.76}, "Cl2": {"Vzz_1e21_V_per_m2": 6.52, "asymmetry": 0.23, "isotope": "35Cl", "quadrupole_coupling_size_MHz": 12.9, "highest_NQR_line_MHz": 6.49}, "Cl3": {"Vzz_1e21_V_per_m2": 3.44, "asymmetry": 0.17, "isotope": "35Cl", "quadrupole_coupling_size_MHz": 6.79, "highest_NQR_line_MHz": 3.41}}}, "ground_state": {"method": "r²SCAN+rVV10", "program": "dft", "energy_above_hull_meV_per_atom": 35, "magnetic_order": "none"}, "notes_on_the_results": {"notes": ["By Löwdin's projections, Cu's d orbitals hold 9.85 electrons, and dxy + dx²−y² − (dxz + dyz)/2 − dz² is +0.01, with z along the axis of Vzz. These counts move charge from anions to cations, so they compare only between sites with like neighbours, and to about 0.03 electron. A positive imbalance makes Vzz more positive, but uneven p orbitals, which aren't counted, often outweigh it.", "Where the asymmetry is near 1, Vzz's sign and axis say little."]}, "run_times": {"this_property": ["r²SCAN+rVV10 single point with electric field gradients (14 atoms, 120 k-points): 5 s on 16 vCPUs (AMD EPYC).", "r²SCAN+rVV10 single point (14 atoms, 120 k-points): 15 s on 16 vCPUs (Intel Xeon).", "Together these used 5.3 vCPU-minutes."]}}